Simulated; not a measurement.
{"formula": "NH4Li2Be2F7", "space_group": "Pnma", "property": "Bader charges", "method": {"name": "r²SCAN, with Bader's analysis of the density", "program": "our DFT code", "known_error": "In our tests on over 100 crystals, our DFT code's and VASP's mean charges of an element differed by 0.01 e in the median, and by about 0.3 e at most, in perchlorates, where our DFT code's match a calculation with all the electrons."}, "notes": ["A Bader charge is not an oxidation state: in a salt it's usually smaller, and in an alloy it also counts how the atoms share the space.", "Our own script averages the atoms' charges, and gives any maximum of the density on a bond between two like atoms of a non-metal or metalloid to those atoms.", "The remaining notes are on the crystal's structure and ground state.", "The gap in r²SCAN is typically 20 to 30% too narrow, by our tests."], "structure": {"cell": {"a": 10.065, "b": 11.957, "c": 4.85}, "sites": [["Li", "8d", 0.1561, -0.0004, 0.1857], ["Be", "8d", 0.093, 0.1328, 0.6829], ["N", "4c", 0.3522, 0.25, 0.2377], ["H", "4c", 0.2506, 0.25, 0.2533], ["H", "4c", 0.3939, 0.25, 0.4303], ["H", "8d", 0.1165, 0.6814, 0.6302], ["F", "4c", 0.1487, 0.25, 0.7839], ["F", "8d", 0.0544, 0.6247, 0.2395], ["F", "8d", 0.1092, 0.1263, 0.3692], ["F", "8d", 0.1754, 0.0382, 0.8194]], "relaxed_in": "r²SCAN", "starting_structure": "a measured one from the Crystallography Open Database"}, "values": {"mean_charges_e": {"Li": 0.91, "Be": 1.78, "N": -1.13, "H": 0.51, "F": -0.9}, "mean_basin_volumes_Å3": {"Li": 2.9, "Be": 1.3, "N": 14.8, "H": 2.7, "F": 16.0}}, "ground_state": {"method": "r²SCAN", "program": "our DFT code", "energy_above_hull_meV_per_atom": 0, "magnetic_order": "none"}, "run_times": {"this_property": ["Our DFT code, r²SCAN single point with Bader charges (64 atoms, 72 k-points): 32 s on 16 vCPUs (AMD EPYC)."]}}